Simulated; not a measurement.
{"formula": "Ca(OH)Cl", "space_group": "P6_3mc", "property": "piezoelectric response", "method": {"name": "r²SCAN, from the Berry phases and stresses of strained cells, the Born charges and the vibrations at Γ, at 0 K", "program": "dft", "known_error": "In our tests of r²SCAN on three crystals like wurtzite, d₃₃ was 2 to 20% from the measured one, and a soft crystal's coefficients, or those whose electrons' and atoms' parts largely cancel, can be much further off."}, "notes": ["The H nuclei's zero-point motion is left out, and can change the response greatly where a hydrogen bond is short or a group of atoms turns easily.", "The coefficients are the independent ones of one domain, in Voigt's notation, with x along a and y in the plane of a and b. e is for a held strain, and d for a free crystal. Both change sign in the inverted crystal.", "The remaining notes are on the crystal's structure and ground state.", "The gap in r²SCAN is typically 20 to 30% too narrow, by our tests."], "values": {"largest_longitudinal_e_C_per_m2": 0.86, "largest_longitudinal_d_pC_per_N": 22.9, "largest_shear_d_pC_per_N": 21.8, "size_of_hydrostatic_d_pC_per_N": 8.4, "largest_longitudinal_g_mV_m_per_N": 296, "largest_thickness_coupling_k2_percent": 19.3, "largest_shear_thickness_coupling_k2_percent": 13.7, "largest_clamped_film_e31f_C_per_m2": 0.68, "largest_harvesting_figure_GPa": 6.9, "e_C_per_m2": {"e15": -0.18, "e31": 0.23, "e33": -0.86}, "d_pC_per_N": {"d15": -8.9, "d31": 7.3, "d33": -22.9}, "elastic_constants_GPa": {"C11": 87.9, "C12": 37.5, "C13": 30.0, "C33": 56.5, "C44": 20.6}}, "structure": {"cell": {"a": 3.866, "c": 9.81}, "sites": [["Ca", "2b", "1/3", "2/3", 0], ["O", "2a", 0, 0, 0.0667], ["H", "2a", 0, 0, 0.1652], ["Cl", "2b", "1/3", "2/3", 0.3164]], "relaxed_in": "r²SCAN", "starting_structure": "a calculated one from the Materials Project"}, "ground_state": {"method": "r²SCAN", "program": "dft", "energy_above_hull_meV_per_atom": 0, "magnetic_order": "none"}, "notes_on_the_results": {"notes": ["The longitudinal e is largest in size along c, at −0.86 C/m². Of that, −0.17 comes from the electrons with the atoms held, and −0.69 from the atoms' shifts, to which the vibration at 204 cm⁻¹ (53% Cl and 47% Ca, by kinetic energy) gives −0.62.", "A plate's most nearly longitudinal thickness vibration has a coupling k² of up to 19.3%, with the plate's normal along c. Along it, the static permittivity with the cell held is 6.2, and the stiffness against stretching is 56 GPa. A shear thickness vibration's k² is up to 13.7%, with the normal along any direction 39° from c. Its motion is along (x, y, z) = (0.71, 0.00, −0.70) if the normal lies between x and z, with an e of 0.43 C/m² in size and a stiffness at zero field of 20.1 GPa. The static permittivity along that normal is 6.5.", "In a film that its substrate holds in the plane, the transverse coefficient e₃₁,f, which is the charge on its faces for a stretch in the plane, is up to 0.68 C/m² in size, with the film's normal along c. With that normal, e₃₁,f is +0.68 C/m² for any stretch in the plane. Of the +0.68, +0.09 comes from the electrons with the atoms held, and +0.59 from the atoms' shifts, to which the vibration at 204 cm⁻¹ (53% Cl and 47% Ca, by kinetic energy) gives +0.35. The harvesting figure e₃₁,f²/ε is up to 6.9 GPa, with the normal along c, where the film's relative permittivity is 7.6.", "In size, the largest longitudinal d is 22.9 pC/N, along c. The largest voltage coefficient g of a plate with electrodes on its faces, which is d over the free crystal's permittivity, both along its normal, is 296 mV m/N, along c. The largest shear coefficient of any cut is 21.8 pC/N in size, with the field along any direction 39° from c, and the shear in a plane that contains the field. The hydrostatic coefficient, which is the polarisation that an equal pressure on all sides gives, is 8.4 pC/N in size. For a field along the polar axis, in whichever sense gives the larger result, the least of the three principal strain coefficients is −7.3 pC/N."]}, "run_times": {"this_property": ["r²SCAN DFPT Γ-point phonons, permittivity and Born charges with their ground state (8 atoms, 108 k-points, further k-points of its own for the field's response): 23 s on 4 vCPUs (AMD EPYC).", "r²SCAN single point with Berry-phase polarisation, 5 runs (8 atoms, 147 k-points): 8 to 17 s each on 4 vCPUs (AMD EPYC), summing to 57 s.", "Together these used 5.3 vCPU-minutes."]}}